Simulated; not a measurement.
{"material": "amorphous Si₀.₉Y₀.₁O₁.₉₅ on monolayer WS₂", "family": "amorphous insulators on monolayer channels", "design": {"channel": "WS2", "host": "Si", "guest": "Y", "share": 0.1, "nitrogen": 0}, "what": "one periodic stack of amorphous Si₀.₉Y₀.₁O₁.₉₅ and monolayer WS₂, with two interfaces", "formula": "W12Y4H8O86S24Si38", "method": "A stack is periodic, with one perfect trigonal prismatic sheet of 12 formula units between the two faces of a film of the insulator. The film was melted and quenched alone by the learned potential PET-MAD, with every mass set to 25 u, and four hydrogens on each face, which extra anions balance (two H₂O in an oxide). Restraints kept it within 21 Å, the anions apart, and each hydrogen on an anion near its face. That potential, with D3's dispersion, laid the sheet on the film and set the stack's height. Then r²SCAN+rVV10 relaxed its atoms for up to about eight steps at Γ, and r²SCAN at one other k-point lined up the sheet and the film's middle by the potentials at their atoms. The insulator's edges are medians over 6 cells of the glass alone, which PET-MAD quenched and r²SCAN relaxed. They are from PBE0 with 1/ε∞ of exact exchange, in one snapshot of PET-MAD's zero-point and 300 K vibrations. The sheet is cut from the 2H crystal, as r²SCAN+rVV10 relaxes that. Its edges are the free sheet's in HSE06, each moved as spin–orbit coupling moves r²SCAN's. The code is our DFT code, but for the crystal, the spin–orbit shifts and the glass's ε∞, which are VASP's.", "check_against_measurements": {"summary": "This method failed its check, against 20 barriers for holes by photoemission on MoS₂ and WS₂ of one or more layers. A change of insulator was 1.31 eV off (root mean square), where 0.5 was allowed and predicting no change gives 1.28. The values were 1.0 eV off, and the worst, one each of TiO₂ and ZnO, 2.5 eV. Three changes of channel on silica were 0.95 eV off, against 0.57. Six conduction edges by internal photoemission were from 0.4 eV too low to 1.4 eV too high. These figures are from before hydrogen was tethered to the anions in the melt. The channel's gap, which the barrier for electrons subtracts, is unchecked, as are the density, the permittivity and the bonds.", "properties": {}}, "caveats": ["The barriers rest on the dipoles of the film's faces, which the potential and the assumed amount of hydrogen set, and the standard errors leave that out. The potential feels no long-range field, and nothing keeps a film unpolarised. So a stack's barriers are for the film's middle, between faces whose own can differ by 2 eV. An insulator that is grown on a sheet may meet it quite differently, and its screening of the sheet's gap isn't included.", "A stack has a gap if r²SCAN gives it over 0.3 eV at its one k-point. The others are averaged in, and the mean is unsound if they are the majority.", "By our own rule, a cell is partly crystallised if its cations' strongest Bragg peak is over half a perfect crystal's. Glassy ones have 0.15 to 0.4 of it, and some lie between.", "The hybrid's gaps of these glasses can miss those of real films by about 2 eV either way. Silica's is 9.9 eV against a measured 8.9 (Afanas'ev and Stesmans, 2000).", "The quick quench leaves defects in some films, such as molecules of water, or silicon with under four anions."], "against_photoemission": "This very pair wasn't compared. In the check's SiO₂ on monolayer WS₂, the barrier for holes is 0.97 eV above one group's measured value. In the check's SiO₂ on multilayer WS₂, the insulator's conduction edge over the channel's valence edge is 0.59 eV above one group's measured value, and the barrier for holes is 0.85 eV above one group's measured value. This design may miss by another amount.", "this_stack": {"electron_barrier_ev": 2.045, "hole_barrier_ev": 4.72, "r2scan_gap_at_one_k_point_ev": 2.088}, "mean_of_all_stacks": {"electron_barrier_ev": 2.53, "hole_barrier_ev": 4.235, "percent_with_a_gap": 100.0}, "partly_crystallised": false, "strongest_bragg_peak_of_the_cations": 0.179, "closest_pair_across_without_hydrogen": {"atoms": "S–O", "angstrom": 2.94}, "hydrogens_on_no_anion": 0, "oxygens_with_two_or_more_hydrogens": 0, "silicons_with_under_four_anions": 0, "quench_ps": 13.8, "structure_from_learned_potential": {"lattice_angstrom": [[10.97, 0.0, 0.0], [-5.485, 9.5, 0.0], [0.0, 0.0, 27.877]], "sites_fractional": [["W", 0.1991, 0.6759, 0.0596], ["S", 0.8647, 0.3432, 0.0023], ["S", 0.8657, 0.3429, 0.1143], ["W", 0.3653, 0.0089, 0.0594], ["S", 0.0331, 0.6769, 0.0034], ["S", 0.0312, 0.6758, 0.1151], ["W", 0.2009, 0.1768, 0.0582], ["S", 0.8657, 0.842, 0.003], ["S", 0.8655, 0.8443, 0.115], ["W", 0.3658, 0.5088, 0.0589], ["S", 0.0321, 0.1758, 0.0023], ["S", 0.0334, 0.177, 0.1124], ["W", 0.5325, 0.8426, 0.06], ["S", 0.1996, 0.511, 0.0029], ["S", 0.1981, 0.5073, 0.1148], ["W", 0.5324, 0.3431, 0.0581], ["S", 0.1988, 0.0084, 0.0033], ["S", 0.1988, 0.0113, 0.1152], ["W", 0.6985, 0.6759, 0.0592], ["S", 0.3656, 0.3432, 0.0019], ["S", 0.3668, 0.3428, 0.1139], ["W", 0.8638, 0.0084, 0.0583], ["S", 0.532, 0.6767, 0.0033], ["S", 0.5313, 0.6746, 0.1156], ["W", 0.6981, 0.1757, 0.0586], ["S", 0.3666, 0.842, 0.0044], ["S", 0.3648, 0.8427, 0.116], ["W", 0.8646, 0.5094, 0.0587], ["S", 0.5303, 0.174, 0.0026], ["S", 0.5321, 0.1771, 0.1148], ["W", 0.0321, 0.8432, 0.0594], ["S", 0.6995, 0.5107, 0.0025], ["S", 0.6981, 0.5088, 0.1149], ["W", 0.032, 0.3437, 0.058], ["S", 0.6969, 0.0081, 0.0028], ["S", 0.7003, 0.0113, 0.1151], ["O", 0.1696, 0.5228, 0.7595], ["O", 0.3298, 0.8161, 0.7591], ["O", 0.8362, 0.4719, 0.8914], ["O", 0.1316, 0.3025, 0.2814], ["O", 0.6064, 0.1543, 0.3234], ["O", 0.069, 0.3301, 0.5258], ["O", 0.1693, 0.2244, 0.7204], ["Si", 0.2004, 0.6705, 0.7346], ["Si", 0.7951, 0.4293, 0.8358], ["O", 0.2043, 0.964, 0.7317], ["Y", 0.8855, 0.3018, 0.6403], ["O", 0.6285, 0.6504, 0.4019], ["O", 0.222, 0.1626, 0.6318], ["O", 0.6056, 0.0026, 0.3979], ["Si", 0.7607, 0.284, 0.5102], ["O", 0.4525, 0.7385, 0.5354], ["Si", 0.9914, 0.3935, 0.763], ["Si", 0.0744, 0.8274, 0.7054], ["O", 0.4703, 0.0287, 0.4828], ["O", 0.9971, 0.2553, 0.779], ["O", 0.6252, 0.2775, 0.535], ["Si", 0.3971, 0.5013, 0.6141], ["O", 0.1062, 0.0595, 0.2568], ["O", 0.4824, 0.4837, 0.2354], ["Si", 0.0346, 0.4559, 0.5361], ["O", 0.6707, 0.964, 0.4838], ["O", 0.0872, 0.8867, 0.325], ["O", 0.6638, 0.1271, 0.6582], ["O", 0.154, 0.5182, 0.3302], ["Si", 0.0407, 0.195, 0.4946], ["Si", 0.5196, 0.0801, 0.6291], ["Si", 0.5732, 0.1085, 0.8171], ["O", 0.9625, 0.1642, 0.2169], ["Si", 0.1641, 0.5915, 0.3917], ["Si", 0.2072, 0.3932, 0.3274], ["Si", 0.69, 0.5739, 0.3703], ["O", 0.9312, 0.8302, 0.7051], ["O", 0.0173, 0.4529, 0.2405], ["O", 0.8621, 0.6662, 0.3683], ["Si", 0.7714, 0.0212, 0.5322], ["O", 0.2518, 0.8628, 0.9128], ["Si", 0.175, 0.2567, 0.6627], ["Si", 0.6087, 0.0489, 0.4529], ["O", 0.1318, 0.8217, 0.6524], ["O", 0.413, 0.9365, 0.6612], ["O", 0.296, 0.1215, 0.8896], ["Si", 0.5966, 0.7441, 0.5603], ["Si", 0.3655, 0.2194, 0.601], ["O", 0.1728, 0.5992, 0.5175], ["Y", 0.504, 0.6668, 0.4552], ["O", 0.4243, 0.3838, 0.5896], ["O", 0.5049, 0.0367, 0.5738], ["O", 0.6596, 0.0432, 0.7938], ["O", 0.5439, 0.7167, 0.2832], ["O", 0.0328, 0.2377, 0.6443], ["O", 0.0288, 0.4475, 0.412], ["Si", 0.6217, 0.8774, 0.2659], ["Y", 0.3501, 0.4269, 0.7565], ["O", 0.7517, 0.926, 0.7137], ["O", 0.8991, 0.4331, 0.505], ["O", 0.2463, 0.2879, 0.199], ["O", 0.2535, 0.6748, 0.68], ["O", 0.4745, 0.1991, 0.6354], ["O", 0.9942, 0.4629, 0.5908], ["O", 0.6533, 0.6963, 0.5172], ["Si", 0.2638, 0.7974, 0.6437], ["O", 0.7186, 0.2169, 0.4568], ["Si", 0.3468, 0.8607, 0.2687], ["O", 0.0018, 0.6288, 0.2981], ["O", 0.6373, 0.5511, 0.3147], ["O", 0.4993, 0.9103, 0.2457], ["Si", 0.4782, 0.1248, 0.5291], ["O", 0.2527, 0.6924, 0.2614], ["Si", 0.5095, 0.5548, 0.287], ["O", 0.5133, 0.5669, 0.8191], ["Si", 0.3016, 0.9508, 0.7721], ["O", 0.2733, 0.7663, 0.5894], ["O", 0.7007, 0.9786, 0.3121], ["O", 0.5636, 0.4952, 0.7426], ["O", 0.3737, 0.9146, 0.3251], ["Si", 0.0847, 0.1729, 0.7735], ["O", 0.7464, 0.5363, 0.8159], ["O", 0.1257, 0.2999, 0.3733], ["Si", 0.44, 0.0833, 0.3373], ["O", 0.6631, 0.2722, 0.8299], ["O", 0.2244, 0.2499, 0.8058], ["O", 0.0645, 0.6923, 0.7352], ["Si", 0.2957, 0.6579, 0.5567], ["O", 0.1831, 0.1942, 0.4825], ["Si", 0.3364, 0.32, 0.4656], ["O", 0.733, 0.9047, 0.224], ["Y", 0.5957, 0.9779, 0.722], ["O", 0.345, 0.1334, 0.5517], ["O", 0.3624, 0.3274, 0.4065], ["O", 0.7557, 0.7543, 0.7786], ["O", 0.2267, 0.9267, 0.823], ["Si", 0.1241, 0.2063, 0.2352], ["Si", 0.6945, 0.0879, 0.3489], ["Si", 0.191, 0.998, 0.2843], ["O", 0.1182, 0.7077, 0.3817], ["O", 0.6983, 0.91, 0.5757], ["O", 0.3193, 0.4238, 0.6667], ["Si", 0.8494, 0.8822, 0.7421], ["O", 0.3133, 0.6416, 0.4129], ["O", 0.4736, 0.0276, 0.863], ["O", 0.9294, 0.052, 0.5226], ["O", 0.3727, 0.4763, 0.3232], ["Si", 0.4884, 0.2896, 0.4122], ["O", 0.8507, 0.2104, 0.3637], ["O", 0.7874, 0.1758, 0.5458], ["O", 0.9755, 0.0074, 0.7741], ["O", 0.3355, 0.1246, 0.3091], ["O", 0.2796, 0.5273, 0.5894], ["Si", 0.9858, 0.2864, 0.3988], ["Si", 0.3113, 0.988, 0.874], ["Si", 0.1014, 0.5707, 0.2799], ["O", 0.4573, 0.2676, 0.4713], ["O", 0.4605, 0.0851, 0.7714], ["O", 0.9224, 0.3811, 0.7123], ["O", 0.9285, 0.4434, 0.8061], ["Si", 0.0134, 0.7255, 0.3443], ["O", 0.3734, 0.4665, 0.487], ["O", 0.9584, 0.1917, 0.4458], ["O", 0.4453, 0.1348, 0.392], ["O", 0.2514, 0.924, 0.247], ["Si", 0.6549, 0.5883, 0.7869], ["O", 0.5417, 0.6526, 0.6115], ["O", 0.6375, 0.4134, 0.3926], ["H", 0.9594, 0.1761, 0.1826], ["H", 0.0044, 0.3591, 0.2408], ["H", 0.3897, 0.4073, 0.2221], ["H", 0.8191, 0.9967, 0.2236], ["H", 0.1572, 0.8245, 0.9246], ["H", 0.8454, 0.4087, 0.9131], ["H", 0.2712, 0.1668, 0.8645], ["H", 0.5237, 0.6063, 0.8507]]}, "structure_after_r2scan": {"lattice_angstrom": [[10.97, 0.0, 0.0], [-5.485, 9.5, 0.0], [0.0, 0.0, 27.877]], "sites_fractional": [["W", 0.248, 0.7256, 0.0623], ["S", 0.913, 0.3925, 0.0051], ["S", 0.914, 0.3918, 0.1178], ["W", 0.414, 0.0585, 0.0624], ["S", 0.0809, 0.7258, 0.0063], ["S", 0.0803, 0.7251, 0.1185], ["W", 0.2485, 0.226, 0.0615], ["S", 0.9142, 0.8913, 0.0057], ["S", 0.9141, 0.8931, 0.1184], ["W", 0.4141, 0.5584, 0.0619], ["S", 0.0813, 0.2257, 0.0049], ["S", 0.0815, 0.2268, 0.1163], ["W", 0.5809, 0.8917, 0.0625], ["S", 0.2484, 0.5603, 0.0054], ["S", 0.2469, 0.5575, 0.1183], ["W", 0.5808, 0.3925, 0.0617], ["S", 0.2477, 0.0583, 0.006], ["S", 0.2476, 0.06, 0.1186], ["W", 0.7474, 0.7254, 0.0622], ["S", 0.4147, 0.3927, 0.0052], ["S", 0.4144, 0.3919, 0.1179], ["W", 0.9138, 0.0587, 0.0612], ["S", 0.5811, 0.7258, 0.0059], ["S", 0.5801, 0.7241, 0.1186], ["W", 0.7471, 0.2253, 0.0615], ["S", 0.4155, 0.8921, 0.0065], ["S", 0.4142, 0.892, 0.119], ["W", 0.9133, 0.5587, 0.062], ["S", 0.5796, 0.2246, 0.0055], ["S", 0.5813, 0.2261, 0.1182], ["W", 0.0809, 0.8927, 0.0624], ["S", 0.7473, 0.5594, 0.0056], ["S", 0.7469, 0.5583, 0.1185], ["W", 0.0807, 0.393, 0.061], ["S", 0.7461, 0.0577, 0.0055], ["S", 0.7483, 0.0597, 0.1181], ["O", 0.157, 0.5214, 0.7578], ["O", 0.3143, 0.8132, 0.7571], ["O", 0.8103, 0.4722, 0.8874], ["O", 0.1124, 0.2408, 0.2894], ["O", 0.5904, 0.131, 0.324], ["O", 0.0568, 0.3237, 0.5242], ["O", 0.1488, 0.2206, 0.7191], ["Si", 0.1857, 0.668, 0.7326], ["Si", 0.7832, 0.4379, 0.8311], ["O", 0.1881, 0.9605, 0.7306], ["Y", 0.8712, 0.3045, 0.6391], ["O", 0.623, 0.6195, 0.4046], ["O", 0.2039, 0.1588, 0.6313], ["O", 0.5928, 0.984, 0.399], ["Si", 0.7438, 0.2753, 0.5085], ["O", 0.4365, 0.7288, 0.5337], ["Si", 0.9799, 0.3915, 0.763], ["Si", 0.0596, 0.8247, 0.7037], ["O", 0.454, 0.0136, 0.4816], ["O", 0.9887, 0.2567, 0.781], ["O", 0.6101, 0.2752, 0.5318], ["Si", 0.3791, 0.4962, 0.6136], ["O", 0.0939, 0.0177, 0.2494], ["O", 0.4703, 0.4699, 0.2369], ["Si", 0.0193, 0.4483, 0.5335], ["O", 0.6589, 0.9542, 0.4853], ["O", 0.0679, 0.8447, 0.3191], ["O", 0.6495, 0.1281, 0.6535], ["O", 0.1363, 0.4774, 0.3308], ["Si", 0.0218, 0.1818, 0.4961], ["Si", 0.5034, 0.0779, 0.6249], ["Si", 0.5661, 0.1213, 0.8106], ["O", 0.9558, 0.1398, 0.2184], ["Si", 0.1538, 0.5623, 0.3899], ["Si", 0.1903, 0.3524, 0.3303], ["Si", 0.678, 0.5386, 0.372], ["O", 0.9163, 0.8273, 0.704], ["O", 0.0301, 0.4181, 0.238], ["O", 0.8496, 0.6253, 0.3668], ["Si", 0.7551, 0.0147, 0.5341], ["O", 0.2644, 0.8815, 0.9123], ["Si", 0.1564, 0.2534, 0.6616], ["Si", 0.5931, 0.0332, 0.4534], ["O", 0.1186, 0.8205, 0.6507], ["O", 0.4003, 0.933, 0.6575], ["O", 0.2974, 0.135, 0.8858], ["Si", 0.5795, 0.7379, 0.5606], ["Si", 0.3473, 0.2143, 0.6004], ["O", 0.1581, 0.5914, 0.5148], ["Y", 0.4963, 0.6458, 0.4544], ["O", 0.408, 0.3795, 0.5897], ["O", 0.4856, 0.0373, 0.5697], ["O", 0.6589, 0.0626, 0.7874], ["O", 0.5413, 0.6928, 0.2922], ["O", 0.0163, 0.2371, 0.642], ["O", 0.0166, 0.4263, 0.4134], ["Si", 0.6159, 0.8487, 0.2699], ["Y", 0.3349, 0.4212, 0.7557], ["O", 0.749, 0.9393, 0.7087], ["O", 0.8837, 0.4227, 0.5021], ["O", 0.2431, 0.2703, 0.205], ["O", 0.2378, 0.6716, 0.6779], ["O", 0.4556, 0.1937, 0.6348], ["O", 0.9807, 0.46, 0.588], ["O", 0.6402, 0.6893, 0.5189], ["Si", 0.2496, 0.7945, 0.6413], ["O", 0.7002, 0.2023, 0.456], ["Si", 0.3394, 0.8269, 0.2692], ["O", 0.985, 0.5828, 0.2959], ["O", 0.6164, 0.5093, 0.3178], ["O", 0.4925, 0.8758, 0.2472], ["Si", 0.4572, 0.1258, 0.5229], ["O", 0.2458, 0.6585, 0.2647], ["Si", 0.4958, 0.5272, 0.2902], ["O", 0.5, 0.5603, 0.8177], ["Si", 0.2891, 0.9496, 0.7702], ["O", 0.2569, 0.7602, 0.5871], ["O", 0.6918, 0.9589, 0.3144], ["O", 0.5472, 0.4945, 0.7399], ["O", 0.3638, 0.8852, 0.3252], ["Si", 0.0702, 0.1691, 0.7729], ["O", 0.7479, 0.5537, 0.8095], ["O", 0.1116, 0.273, 0.3791], ["Si", 0.4222, 0.0525, 0.3358], ["O", 0.6467, 0.2876, 0.8191], ["O", 0.2134, 0.2422, 0.8035], ["O", 0.0488, 0.6881, 0.7328], ["Si", 0.2792, 0.6514, 0.5546], ["O", 0.1621, 0.1779, 0.4825], ["Si", 0.3179, 0.2963, 0.466], ["O", 0.7293, 0.8716, 0.2296], ["Y", 0.5888, 0.9852, 0.7176], ["O", 0.3259, 0.1303, 0.5509], ["O", 0.3503, 0.3031, 0.4078], ["O", 0.727, 0.7575, 0.7733], ["O", 0.2226, 0.9312, 0.8222], ["Si", 0.1152, 0.1736, 0.237], ["Si", 0.6811, 0.0677, 0.3497], ["Si", 0.1759, 0.9584, 0.2796], ["O", 0.1113, 0.6793, 0.3771], ["O", 0.6776, 0.903, 0.5771], ["O", 0.3005, 0.4197, 0.666], ["Si", 0.8351, 0.8848, 0.739], ["O", 0.3026, 0.6115, 0.4118], ["O", 0.4741, 0.0425, 0.8576], ["O", 0.9141, 0.0446, 0.5273], ["O", 0.3552, 0.4436, 0.3246], ["Si", 0.4691, 0.256, 0.4122], ["O", 0.8369, 0.1929, 0.3642], ["O", 0.7715, 0.1705, 0.5454], ["O", 0.9588, 0.0043, 0.7732], ["O", 0.3152, 0.0876, 0.3066], ["O", 0.2625, 0.5213, 0.5878], ["Si", 0.9691, 0.264, 0.4005], ["Si", 0.3129, 0.0007, 0.8721], ["Si", 0.0927, 0.5324, 0.2791], ["O", 0.4281, 0.2262, 0.4721], ["O", 0.4473, 0.084, 0.7658], ["O", 0.9092, 0.3746, 0.7123], ["O", 0.92, 0.4464, 0.8054], ["Si", 0.9985, 0.686, 0.3404], ["O", 0.3695, 0.4454, 0.4879], ["O", 0.933, 0.1698, 0.4481], ["O", 0.4198, 0.1025, 0.3906], ["O", 0.245, 0.8876, 0.2451], ["Si", 0.6406, 0.591, 0.7835], ["O", 0.5227, 0.6479, 0.6118], ["O", 0.6223, 0.3788, 0.3963], ["H", 0.9505, 0.1471, 0.1841], ["H", 0.9854, 0.3159, 0.2385], ["H", 0.378, 0.3873, 0.2242], ["H", 0.8125, 0.9648, 0.2265], ["H", 0.1835, 0.8549, 0.9323], ["H", 0.8439, 0.4263, 0.9086], ["H", 0.2651, 0.174, 0.8607], ["H", 0.5064, 0.5893, 0.8506]]}, "definitions": "The barrier for holes is the channel's valence edge less the insulator's, and that for electrons is the insulator's conduction edge less the channel's. By our own rule, the glass's valence edge passes over one filled level for every 20 anions, which in oxides usually puts it 0.2 to 0.7 eV under the highest, and with nitrogen can put it further. Its conduction edge passes over up to as many empty levels that are spread over fewer than ten atoms.", "run_times": ["r²SCAN and HSE06 on the channel in our DFT code, 2 runs (3 to 12 atoms): 22 to 28 s each on 16 vCPUs (AMD EPYC, Intel Xeon).", "melt, quench and vibrations of the glass with PET-MAD, 6 runs (115 atoms): 2,351 to 2,452 s each on 4 vCPUs (AMD EPYC).", "r²SCAN relaxation of the glass in our DFT code, 6 runs (115 atoms): 103 to 440 s each on 16 vCPUs (AMD EPYC).", "levels of the glass in our DFT code, once with HSE06 and twice with dielectric-dependent PBE0, 6 runs (115 atoms): 226 to 365 s each on 16 vCPUs (AMD EPYC).", "melt and quench of the film with PET-MAD, 16 runs (136 atoms): 874 to 1,687 s each on 4 vCPUs (AMD EPYC, Intel Xeon).", "relaxation of the sheet on the film with PET-MAD and D3, 16 runs (172 atoms): 528 to 1,140 s each on 4 vCPUs (AMD EPYC).", "r²SCAN+rVV10 relaxation of the stack in our DFT code, 16 runs (172 atoms): 67 to 149 s each on 16 vCPUs (AMD EPYC, Intel Xeon)."]}